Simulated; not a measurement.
{"formula": "YMg3Au2", "space_group": "Pmc2_1", "property": "Mössbauer parameters", "of": {"nucleus": "197Au"}, "method": {"name": "r²SCAN", "program": "dft", "known_error": "Those of linear gold(I) were 11 to 38% too small, and those of square-planar gold(III) up to 1.9 mm/s off, most of all where the measured one is near zero."}, "notes": ["Spin–orbit coupling is left out, which can move the gradients at and beside Au. In our tests it moved some heavy elements' by next to nothing, and Bi's in Bi₂Se₃ by over half.", "Where the asymmetry is near 1, the signs and Vzz's axis say little.", "The line was fitted to shifts from −1.47 to +2.45 mm/s, so one outside that range may be further off."], "caution": "Some of these results are doubtful; see the notes after them.", "values": {"sites": {"Au1": {"isomer_shift_mm_per_s": null, "quadrupole_splitting_mm_per_s": 0.94, "Vzz_1e21_V_per_m2": 8.03, "asymmetry": 0.8, "Vzz_axis": "at 77° to its shortest bond (to Mg)"}, "Au2": {"isomer_shift_mm_per_s": null, "quadrupole_splitting_mm_per_s": -0.81, "Vzz_1e21_V_per_m2": -6.85, "asymmetry": 0.87, "Vzz_axis": "at 56° to its shortest bond (to Mg)"}}}, "structure": {"cell": {"a": 4.245, "b": 8.43, "c": 7.138}, "sites": [["Y", "2a", 0, 0.0831, 0], ["Mg", "2a", 0, 0.3189, 0.3886], ["Mg", "2b", 0.5, 0.1998, 0.669], ["Mg", "2b", 0.5, 0.4198, 0.0605], ["Au", "2a", 0, 0.3799, 0.7695], ["Au", "2b", 0.5, 0.1217, 0.2884]], "relaxed_in": "r²SCAN", "starting_structure": "a calculated one from the Alexandria database"}, "ground_state": {"method": "r²SCAN", "program": "dft", "energy_above_hull_meV_per_atom": 3, "magnetic_order": "none"}, "notes_on_the_results": {"notes": ["The parameters are for atoms at rest. Velocities are for the γ ray of 77.3 keV. The splitting has the sign of eQVzz, for the ground level's tabulated quadrupole moment Q of +547 mb (Stone, IAEA, INDC(NDS)-0833, 2021). A site's number counts its element's sites in the structure's order.", "At Au1 the isomer shift comes out as +6.34 mm/s.", "At Au1, a coarser mesh of k-points changes the quadrupole splitting by 0.05 mm/s.", "At Au2 the isomer shift comes out as +6.53 mm/s.", "At Au2, a coarser mesh of k-points changes the quadrupole splitting by 0.04 mm/s.", "By Löwdin's projections in the DFT code, Au1's d orbitals hold 9.79 electrons, and dxy + dx²−y² − (dxz + dyz)/2 − dz² is +0.02, with z along the axis of Vzz; Au2's d orbitals hold 9.70 electrons, and dxy + dx²−y² − (dxz + dyz)/2 − dz² is −0.03, with z along the axis of Vzz. These counts move charge from anions to cations, so they compare only between sites with like neighbours, and to about 0.03 electron. A positive imbalance makes Vzz more positive, but uneven p orbitals, which aren't counted, often outweigh it.", "The isomer shift is against a source in Pt, from the density at the nucleus by a straight line that is fitted to the measured shifts of 12 sites. It misses those by nearly a fifth of their range, so the shift isn't given as a value."]}, "run_times": {"this_property": ["r²SCAN single point with electric field gradients (12 atoms, 756 k-points): 3.4 min on 4 vCPUs (Intel Xeon).", "r²SCAN single point with electric field gradients on a coarser k-mesh as a check (12 atoms, 360 k-points): 33 s on 4 vCPUs (Intel Xeon).", "r²SCAN single point (12 atoms, 360 k-points): 21 s on 16 vCPUs (AMD EPYC).", "Together these used 21 vCPU-minutes."]}}